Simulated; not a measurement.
{"formula": "Zr2MnZn", "space_group": "P4/mmm", "property": "magnetic ground state among collinear orders", "method": {"name": "r²SCAN", "program": "dft", "known_error": "On metals of V to Ni other than oxides and halides in our tests, it told rightly whether a magnet has a net moment or is an antiferromagnet in 82 of 96, made strong magnets' net moments 14% too large on average, and gave moments to 13 of 22 that have no magnetic order. Its competing phases and elements may have used any of our builds. Put on one zero, their energies agreed within 0.13 meV per atom in nine of ten, but about one magnetic run in fifty ended in another state."}, "notes": ["The moments are spins alone, and a site's is that within a sphere whose radius is about 0.4 of its atom's shortest bond.", "Moments that are too large can reverse the polarisation's sign, as they do in iron.", "In our tests r²SCAN made most magnetic metals' net moments too large, a few by over half. A weak moment can be several times too large, and even a large one may not be real."], "caution": "Some of these results are doubtful; see the notes after them.", "values": {"magnetic_order": "ferromagnetic", "kind_of_order_is_decided_in_this_method": true, "net_moment_μB_per_formula_unit": 1.84, "magnetisation_T": 0.29, "site_moments_μB": {"Zr": -0.5, "Mn": 3.48}, "spin_polarisation_at_fermi_level_percent": -39, "list_of_orders": [{"order": "parallel spins", "energy_meV_per_magnetic_atom": 0}, {"order": "spins opposed in none of the Mn–Mn pairs at 3.25 Å and 1/4 at 4.79 Å", "energy_meV_per_magnetic_atom": 49}, {"order": "spins opposed in none of the Mn–Mn pairs at 3.25 Å and all at 4.79 Å", "energy_meV_per_magnetic_atom": 80}, {"order": "spins opposed in none of the Mn–Mn pairs at 3.25 Å and half at 4.79 Å", "energy_meV_per_magnetic_atom": 114}, {"order": "spins opposed in all of the Mn–Mn pairs at 3.25 Å and none at 4.79 Å", "energy_meV_per_magnetic_atom": 192}]}, "structure": {"cell": {"a": 4.797, "c": 3.248}, "sites": [["Zr", "2e", 0, 0.5, 0.5], ["Mn", "1a", 0, 0, 0], ["Zn", "1c", 0.5, 0.5, 0]], "relaxed_in": "r²SCAN", "starting_structure": "a calculated one from the Alexandria database"}, "ground_state": {"method": "r²SCAN", "program": "dft", "energy_above_hull_meV_per_atom": 94}, "notes_on_the_results": {"notes": ["By their coarse meshes of k-points, the list's energies can be several meV off.", "The polarisation is averaged over about 0.1 eV, and is negative since it favours the minority spin.", "The opposed moments on Zr are too small to count in the order's name, and over 0.5 μB they would make it ferrimagnetic.", "This is the lowest state found from 11 collinear starts. The list's distances and energies, per Mn, are from rougher runs with fewer k-points, on the structure relaxed from parallel spins. With the two compared states relaxed and with the full k-points, the best other state of short period (spins opposed in none of the pairs at 3.25 Å and all at 4.79 Å) lies 75 meV per Mn higher. An order that turns over less often, as with two layers up and two down, or unevenly, as with one spin in four, lies closer to parallel spins, at +49 meV per Mn in the rougher runs, but isn't counted as the best other state. The list leaves out further states, from +120 up."]}}